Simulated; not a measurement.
{"formula": "Cs2MnP4O12", "space_group": "P2_1/c", "property": "magnetic ordering temperature, exchange couplings and magnons", "method": {"name": "r²SCAN+U (U = 1.7 eV on Mn) fit to collinear orders' energies, with a classical Monte Carlo", "program": "The DFT code and UppASD 6.0.2", "known_error": "On oxides and fluorides with a U it was mostly too low, and came within a quarter of the measured ordering temperature for 7 of 9 in our first test but only 1 of 11 in a second, where it gave 0.1 to 2 times the measured one, and it was far too high for a ferromagnetic iodide."}, "notes": ["The couplings are from the energies of collinear orders, with the relaxed crystal held. 14 runs were made, in cells of up to 152 atoms. The k-meshes have 4 to 12 points.", "The magnons are from linear spin-wave theory without anisotropy.", "The Curie–Weiss temperature is much rougher than an ordering temperature, and can have the wrong sign where couplings compete.", "A coupling's neighbours are the number of such pairs that an atom of its first site has, on average.", "With the same couplings, quantum spins S would have mean-field and Curie–Weiss temperatures (S + 1)/S times as large as these classical ones.", "With a U the couplings and magnons may still be too strong. Classical spins order too low, which can hide that in the temperature.", "The remaining notes are on the crystal's structure and ground state.", "In our tests on oxides of divalent Mn or Ni, the gap in r²SCAN with a U was mostly too narrow, by up to 1.8 eV.", "r²SCAN+U can choose the wrong magnetic order, or give one to a crystal that really has none."], "structure": {"cell": {"a": 7.996, "b": 13.307, "c": 12.618, "beta": 116.21}, "sites": [["Cs", "4e", 0.0606, 0.1216, 0.1353], ["Cs", "4e", 0.429, 0.1254, 0.8431], ["Mn", "4e", 0.2465, 0.1448, 0.4865], ["P", "4e", 0.0831, 0.5922, 0.9132], ["P", "4e", 0.1088, 0.6876, 0.7034], ["P", "4e", 0.4273, 0.6738, 0.331], ["P", "4e", 0.4466, 0.574, 0.1215], ["O", "4e", 0.0596, 0.2461, 0.3466], ["O", "4e", 0.0867, 0.0155, 0.3828], ["O", "4e", 0.0931, 0.1366, 0.5938], ["O", "4e", 0.1149, 0.5977, 0.6364], ["O", "4e", 0.1536, 0.6619, 0.8378], ["O", "4e", 0.2413, 0.6171, 0.0427], ["O", "4e", 0.2932, 0.7482, 0.229], ["O", "4e", 0.3339, 0.6231, 0.3946], ["O", "4e", 0.392, 0.2274, 0.1004], ["O", "4e", 0.4147, 0.1429, 0.3899], ["O", "4e", 0.4525, 0.0362, 0.6046], ["O", "4e", 0.4623, 0.5885, 0.2519]], "relaxed_in": "r²SCAN+U (U = 1.7 eV on Mn)", "starting_structure": "a measured one from the Crystallography Open Database"}, "values": {"neel_temperature_K": 0.82, "mean_field_temperature_K": 4.0, "curie_weiss_temperature_K": -3.9, "model_keeps_the_order": true, "magnon_bandwidth_meV": 0.34, "fastest_magnon_speed_km_per_s": 0.19, "slowest_magnon_speed_km_per_s": 0.07, "mean_spins_with_what_they_induce_μB": {"Mn": 5.0}, "chief_couplings": [{"pair": "Mn–Mn", "distance_Å": 5.49, "neighbours": 1, "spins": "opposed", "J_meV": -0.19}, {"pair": "Mn–Mn", "distance_Å": 5.63, "neighbours": 1, "spins": "opposed", "J_meV": -0.8}, {"pair": "Mn–Mn", "distance_Å": 6.9, "neighbours": 2, "spins": "parallel", "J_meV": 0.01}, {"pair": "Mn–Mn", "distance_Å": 8.0, "neighbours": 2, "spins": "parallel", "J_meV": 0.0}, {"pair": "Mn–Mn", "distance_Å": 8.19, "neighbours": 2, "spins": "parallel", "J_meV": 0.0}, {"pair": "Mn–Mn", "distance_Å": 8.64, "neighbours": 2, "spins": "opposed", "J_meV": 0.0}, {"pair": "Mn–Mn", "distance_Å": 9.01, "neighbours": 2, "spins": "opposed", "J_meV": -0.01}]}, "ground_state": {"method": "r²SCAN+U", "program": "dft", "energy_above_hull_meV_per_atom": 0, "magnetic_order": "antiferromagnetic"}, "notes_on_the_results": {"notes": ["They are fitted to E = −Σ J e·e over pairs of unit vectors, so a positive J favours parallel spins. There are 7 couplings, out to 9.0 Å, which take in those of longer bonds. The fit misses the energies by 0.00 meV per spin, where those energies span 1.0 meV per spin.", "All of one atom's couplings add up to: Mn +1.03 meV. In such a sum each counts as positive where it favours this order. In the model, parallel spins lie 1.0 meV per spin above this order, with the structure held.", "In the model this order is stable against every small turn, so no spiral, canting or other order lies lower."]}, "run_times": {"this_property": ["r²SCAN+U single point, 14 runs (spin-polarised): from 24 s (76 atoms, 12 k-points) to 61 s (152 atoms, 6 k-points) on 16 vCPUs (AMD EPYC), summing to 10 min.", "UppASD, classical Heisenberg Monte Carlo temperature scan with the model's ground state and spin waves (4 spins and 24 couplings per cell, supercells of some thousands of spins): 27 s on 16 vCPUs (AMD EPYC).", "Together these used 2.9 vCPU-hours."]}}